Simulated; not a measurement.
{"material": "amorphous Al₃O₃N", "defect": "H in place of O", "method": "These results are calculated by density functional theory, in the hybrid HSE06 unless a key names another functional. The film is modelled by 6 periodic cells, with no surface, which were chosen from 12 for a low energy and a wide gap. First the learned potential PET-MAD-S 1.6 quenched them from the melt at about 60 K/ps, with springs to keep hot anions from pairing. r²SCAN then aged each by keeping whichever of over 100 local disturbances lowered it, and r²SCAN+rVV10 relaxed it to zero stress. Plain r²SCAN then relaxed its atoms once more. Each site is a random O atom of a cell. The film only relaxes about the defect, and isn't melted or annealed with it, so an impurity that was there during growth may be bonded otherwise. Our plane-wave PAW DFT code relaxed each charge at fixed volume and spin, first in r²SCAN (500 eV) from distorted starts and from the neighbouring charges' structures, and then in HSE06 (450 eV) from the best of those, at the k-point (¼, ¼, ¼), with Γ too for the band edges. Spin–orbit coupling and zero-point motion are left out. Charged cells have Kumagai and Oba's correction, and vertical levels that of Gake et al., both in our own code, with the film's dielectric constants from perturbation theory in r²SCAN, at Γ in one to three of its cells.", "known_error": "In our tests, mostly on vacancies, H and main-group guests in oxides and nitrides, a site's thermodynamic level in HSE06 moved by 0.05 eV in VASP at the same structures (root mean square), by 0.2 in a cell four times as large, and by 0.2 with 60% more starts, which moved a mean of six sites by 0.1. Most hardly moved, and a few by 1 eV or more. Those starts moved HSE06's vertical levels by 0.4 eV, and formation energies in both HSE06 and r²SCAN by 0.2, apart from two sites in Si₃N₄. Where we compared them, HSE06's gaps of such cells lay from about 1.5 eV under measured ones (SiO₂ and AlN) to about 1 over (Nb₂O₅), so whether a level near an edge is in a real film's gap isn't settled.", "check_against_measurements": "We found no measured level of an identified defect in an amorphous nitride. In HSE06, eleven vertical levels in amorphous oxides were 0.9 eV from measured absorption, photoemission and detrapping energies (root mean square), which misses our bar of 0.6, though an absorption also has the attraction that these leave out. The error in a change was 1.2 eV, against 2.1 for predicting none. HSE06's thermodynamic levels in two silicate glasses failed against redox potentials in melts: under 80% of pairs were in order, and changes were worse than predicting none. A melt compensates each charge and these cells don't, and the errors follow the defect's charge, by about 1 eV for each unit.", "definitions": "A level is the Fermi level at which two relaxed charges are equal in energy, whatever barrier lies between them. A vertical level keeps the atoms of its first charge, and has no attraction between electron and hole. Each method's edges are its own highest filled and lowest empty levels of the same cell with nothing added. They can be tail states, and they and the film's own traps can lie on the miscoordinated atoms that a fast quench leaves. U is the level at which a charge gains an electron less that at which it loses one. It is given only at sites where every carrier is on or beside the defect, so its mean needn't be the difference of the mean levels. A carrier counts as spread if under about half of it lies in a sphere of 15 atoms' volume. So small a cell can't hold a shallow, hydrogen-like state. A state with no unpaired electron is spin-restricted. Each method has its own state of each charge, which is the lowest that it found, except that one with a spread carrier has to be 0.7 eV lower to count, and one with a carrier trapped elsewhere 0.5 eV. Charges that weren't tried can be lower, as the film itself can trap further carriers. A bond is any contact within 0.45 Å of the covalent radii's sum that no third atom bridges at over 80°. Formation energies have the Fermi level at the method's own valence edge, and exchange atoms with H₂ molecules and O₂ molecules. They leave out what the glass itself gained, where undoing the defect shows a gain. An atom's spin or share is that in its Voronoi cell.", "charges_tried": ["+1", "0", "−1"], "site": "6 of 6", "place_angstrom": [6.24, 2.77, 5.45], "bonds_of_the_O_that_was_there_in_r2scan": "Al at 1.74, Al at 1.75, Al at 2.08 Å", "the_host_cells_atoms_by_number_of_bonds_in_r2scan": {"Al": {"4": 30, "5": 16, "6": 2}, "N": {"3": 3, "4": 13}, "O": {"3": 41, "4": 7}}, "structure_before_relaxing_made_from_the_r2scan_host": {"lattice_angstrom": [[10.571, -0.073, -0.04], [-0.075, 10.86, 0.079], [-0.041, 0.079, 10.579]], "positions_angstrom": {"Al1": [8.94, 5.71, 9.36], "Al2": [2.01, 1.91, 4.9], "Al3": [0.2, 10.23, 4.51], "Al4": [6.07, 4.54, 8.64], "Al5": [5.34, 1.67, 9.8], "Al6": [-0.13, 4.74, 6.77], "Al7": [8.74, 5.24, 4.25], "Al8": [7.99, 3.13, 10.71], "Al9": [10.03, 6.71, 1.65], "Al10": [9.63, 2.26, 4.95], "Al11": [1.57, 8.31, 3.0], "Al12": [0.08, 1.65, 10.36], "Al13": [0.91, 4.6, 4.06], "Al14": [5.03, 9.9, 1.09], "Al15": [8.02, 10.0, 6.24], "Al16": [2.28, 0.01, 1.42], "Al17": [7.71, 8.81, 0.85], "Al18": [6.19, 1.69, 6.81], "Al19": [2.73, 2.69, -0.15], "Al20": [0.58, 1.85, 7.75], "Al21": [6.01, 4.5, 5.49], "Al22": [3.66, 4.23, 3.68], "Al23": [4.29, 7.11, 2.81], "Al24": [0.39, 4.37, 10.06], "Al25": [3.97, 7.96, 8.19], "Al26": [6.89, 2.9, 3.47], "Al27": [0.96, 7.15, 8.51], "Al28": [0.68, 9.63, 7.32], "Al29": [5.46, 6.88, 0.22], "Al30": [6.91, 6.31, 2.73], "Al31": [8.07, 0.53, 8.9], "Al32": [3.58, 2.64, 7.57], "Al33": [5.37, 4.1, 1.15], "Al34": [3.34, 5.34, 9.46], "Al35": [7.77, 6.62, 6.83], "Al36": [6.03, 8.68, 5.1], "Al37": [4.52, 1.37, 3.05], "Al38": [3.59, 10.78, 6.03], "Al39": [0.26, 7.02, 5.55], "Al40": [7.05, 8.45, 8.53], "Al41": [7.52, 11.0, 3.33], "Al42": [3.05, -0.09, 9.0], "Al43": [10.13, 9.89, 1.95], "Al44": [3.09, 5.43, 6.42], "Al45": [9.74, 9.33, 10.04], "Al46": [2.92, 8.38, 5.62], "Al47": [2.58, 8.2, 10.83], "Al48": [1.9, 5.64, 1.59], "N49": [0.14, 8.69, 8.81], "N50": [0.01, 5.43, 8.49], "N51": [9.47, 8.42, 1.13], "N52": [4.31, 8.11, 1.16], "N53": [7.45, 0.49, 7.2], "N54": [2.71, 7.12, 9.28], "N55": [7.9, 9.62, 9.66], "N56": [7.01, 4.77, 4.01], "N57": [1.32, 5.42, 5.65], "N58": [7.09, 8.33, 6.63], "N59": [5.13, 5.26, 10.09], "N60": [9.25, 6.0, 5.9], "N61": [1.43, 7.4, 1.42], "N62": [3.48, 4.44, 7.88], "N63": [2.2, 4.49, 0.18], "N64": [1.21, 10.09, 2.79], "O65": [1.08, 2.79, 9.23], "O66": [9.74, 1.16, 8.77], "O67": [9.87, 5.59, 0.27], "O68": [1.92, 9.99, 5.71], "O69": [6.73, 9.95, 1.81], "O70": [4.72, 3.17, 2.85], "O71": [8.3, 1.82, 3.95], "O72": [3.13, 5.62, 2.83], "O73": [9.85, 9.91, 6.1], "O74": [6.52, 5.28, 7.01], "O75": [3.47, 1.07, 4.45], "O76": [7.2, 1.65, 10.07], "O77": [4.47, 1.2, 6.82], "O78": [7.74, 4.36, 9.42], "O79": [10.08, 2.88, 6.63], "O80": [7.02, 7.21, 0.99], "O81": [1.45, 0.26, 8.03], "O82": [3.75, 7.12, 6.61], "O83": [4.87, 10.8, 10.08], "O84": [4.46, 9.4, 5.41], "O85": [5.84, 7.48, 3.78], "O86": [4.27, 4.78, 5.21], "O87": [4.53, 2.68, 0.38], "O88": [7.04, 3.47, 1.54], "O89": [7.08, 10.03, 4.72], "O90": [3.51, 9.62, 7.82], "O91": [3.01, 7.87, 3.92], "O92": [5.48, 7.89, 9.13], "O93": [0.49, 5.39, 2.6], "O94": [2.13, 3.34, 3.87], "O95": [10.22, -0.06, 0.38], "O96": [9.8, 2.95, 0.26], "O97": [0.29, 8.17, 4.24], "O98": [2.08, 2.31, 6.61], "O99": [2.36, 9.97, 10.57], "O100": [8.01, 6.91, 8.58], "O101": [8.71, 6.39, 2.9], "O102": [9.22, 10.39, 3.33], "O103": [3.4, 1.7, 9.1], "O104": [0.41, 1.23, 4.7], "O105": [5.68, 2.77, 8.27], "O106": [5.38, 5.71, 2.01], "O107": [9.87, 3.87, 4.27], "O108": [1.27, 7.86, 6.74], "O109": [6.21, 1.24, 3.05], "O110": [3.98, 0.13, 1.93], "O111": [1.74, 1.57, 0.8], "H112": [6.24, 2.77, 5.45]}}, "gap_in_hse06_ev": 3.96, "gap_in_r2scan_ev": 3.12, "levels": [{"charges": "+1/0", "above_valence_edge_in_hse06_ev": 3.66, "below_conduction_edge_in_hse06_ev": 0.3, "above_valence_edge_in_r2scan_ev": 2.99}, {"charges": "0/−1", "above_valence_edge_in_hse06_ev": 2.24, "below_conduction_edge_in_hse06_ev": 1.72, "above_valence_edge_in_r2scan_ev": 1.67, "notes_on_hse06": ["Here a carrier lies mainly on the film's atoms beyond the defect's first neighbours at charge −1, in a trap that the film has anyway or that the defect made."]}, {"charges": "+1/−1", "above_valence_edge_in_hse06_ev": 2.95, "below_conduction_edge_in_hse06_ev": 1.01, "above_valence_edge_in_r2scan_ev": 2.33, "notes_on_hse06": ["Here a carrier lies mainly on the film's atoms beyond the defect's first neighbours at charge −1, in a trap that the film has anyway or that the defect made."]}], "vertical_levels": [{"from_charge": "0", "to_charge": "+1", "above_valence_edge_in_hse06_ev": 1.36, "below_conduction_edge_in_hse06_ev": 2.61}, {"from_charge": "0", "to_charge": "−1", "above_valence_edge_in_hse06_ev": 4.48, "below_conduction_edge_in_hse06_ev": -0.52, "notes_on_hse06": ["Here it lies within the conduction band."]}], "states_in_hse06": [{"charge": "+1", "unpaired_electrons": 0, "lowest_of_the_charges_tried_at_fermi_levels": "below 2.95 eV", "formation_energy_in_hse06_ev": 2.83, "formation_energy_in_r2scan_ev": 3.66, "correction_included_in_hse06_ev": 0.16, "bonds_of_the_added_H": "Al at 1.68, Al at 1.70 Å", "unpaired_electrons_tried_in_either_method": [0], "starts": {"HSE06": 1, "r²SCAN": 9}, "largest_force_ev_per_angstrom": 0.044, "relaxed_positions_of_atoms_that_moved_over_0.15_angstrom": {"Al18": [6.2, 1.67, 6.98], "Al26": [7.02, 2.91, 3.19], "N56": [7.03, 4.61, 4.05], "H112": [6.3, 2.85, 5.79]}}, {"charge": "0", "unpaired_electrons": 1, "carriers": "on or beside the defect", "formation_energy_in_hse06_ev": 6.49, "formation_energy_in_r2scan_ev": 6.65, "bonds_of_the_added_H": "Al at 1.73, Al at 1.93 Å", "atoms_with_most_spin": [{"atom": "Al21", "spin": 0.31, "from_the_added_atom_angstrom": 1.9, "bonds": "O at 1.81, O at 1.84, N at 1.84, H at 1.93 Å"}, {"atom": "H112", "spin": 0.19}, {"atom": "Al18", "spin": 0.12, "from_the_added_atom_angstrom": 1.7, "bonds": "H at 1.73, N at 1.79, O at 1.81, O at 1.88 Å"}], "other_minima": [{"uncorrected_energy_over_this_in_hse06_ev": 0.09, "unpaired_electrons": 1}], "unpaired_electrons_tried_in_either_method": [1], "starts": {"HSE06": 2, "r²SCAN": 13}, "largest_force_ev_per_angstrom": 0.013, "relaxed_positions_of_atoms_that_moved_over_0.15_angstrom": {"Al18": [6.33, 1.82, 6.85], "Al21": [6.03, 4.29, 5.59], "Al26": [7.01, 2.91, 3.2], "N56": [7.01, 4.6, 4.06], "O77": [4.62, 1.24, 6.74], "H112": [7.36, 3.06, 6.25]}}, {"charge": "−1", "unpaired_electrons": 0, "carriers": "some trapped elsewhere in the film", "lowest_of_the_charges_tried_at_fermi_levels": "above 2.95 eV", "formation_energy_in_hse06_ev": 8.74, "formation_energy_in_r2scan_ev": 8.32, "correction_included_in_hse06_ev": 0.33, "bonds_of_the_added_H": "Al at 1.60, Al at 1.88 Å", "shortest_new_or_shortened_unbridged_contacts_between_the_films_cations": ["Al18–Al21 at 2.69 Å"], "trapped_pairs": [{"what": "a pair of electrons", "mainly_on": [{"atom": "Al21", "share": 0.28, "from_the_added_atom_angstrom": 4.0, "bonds": "O at 1.83, N at 1.85, O at 1.87, Al at 2.69 Å"}, {"atom": "Al18", "share": 0.25, "from_the_added_atom_angstrom": 2.7, "bonds": "O at 1.81, N at 1.82, O at 1.92, Al at 2.69 Å"}]}], "other_minima": [{"uncorrected_energy_over_this_in_hse06_ev": 0.51, "unpaired_electrons": 0, "carriers": "on or beside the defect"}], "unpaired_electrons_tried_in_either_method": [0, 2], "starts": {"HSE06": 4, "r²SCAN": 32}, "largest_force_ev_per_angstrom": 0.015, "relaxed_positions_of_atoms_that_moved_over_0.15_angstrom": {"Al10": [9.54, 2.11, 4.83], "Al15": [8.04, 10.19, 6.2], "Al21": [6.09, 4.17, 5.6], "Al26": [7.09, 2.93, 3.07], "N53": [7.21, 0.34, 7.38], "N56": [7.01, 4.56, 4.04], "O70": [4.61, 3.17, 2.72], "O71": [8.51, 1.9, 3.31], "O88": [7.0, 3.55, 1.37], "O109": [6.22, 1.34, 3.18], "H112": [8.6, 1.08, 5.61]}}]}